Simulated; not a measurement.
{"material": "amorphous In₇₇Sn₂₃ oxide", "nominal_atomic_percent": {"In": 29.45, "O": 61.76, "Sn": 8.8}, "how_its_cells_were_made": "The learned potential PET-MAD-S 1.6 cooled 6 melts of about 102 atoms (starting temperature 3500 to 3700 K) at 78 to 240 K/ps, with its pressure corrected to DFT's, to 45% of their starting temperature, and then to 300 K in a few ps. VASP, in r²SCAN+rVV10 without spin, then relaxed each glass's atoms and volume at 0 K. Springs kept the hot anions from pairing. So fast a quench leaves more disorder than a real glass has, and the composition may really crystallise or unmix.", "cell": "Number 4 of 6. One cell's values scatter about the glass's.", "atoms_in_the_cell": {"In": 30, "O": 63, "Sn": 9}, "structure": {"method": "A learned potential's quench, last relaxed in r²SCAN+rVV10 by our DFT code.", "cubic_cell_side_angstrom": 11.088, "positions_angstrom": {"In": [[5.03, 0.2, 9.59], [2.71, 5.99, 7.6], [10.93, 2.62, 0.11], [5.36, 5.43, 9.4], [0.7, 10.56, 9.77], [8.4, 2.03, 2.02], [11.07, 7.87, 0.04], [2.24, 9.93, 4.52], [11.05, 10.43, 1.79], [0.58, 8.38, 7.03], [8.17, 2.16, 9.35], [10.81, 1.66, 7.26], [2.81, 3.94, 3.62], [0.19, 2.0, 3.77], [11.08, 4.99, 5.41], [8.03, 9.89, 10.47], [10.62, 5.17, 1.79], [4.72, 6.03, 1.38], [5.75, 8.25, 7.9], [8.27, 5.55, 10.42], [4.9, 1.41, 3.47], [5.67, 10.41, 5.61], [10.15, 7.75, 4.22], [2.94, 2.94, 9.06], [5.14, 3.08, 6.52], [7.82, 10.15, 3.29], [4.72, 9.41, 1.83], [8.86, 10.01, 7.16], [1.85, 7.33, 2.69], [7.88, 5.44, 6.75]], "O": [[1.68, 4.65, 8.82], [4.04, 2.88, 2.05], [6.09, 1.41, 5.47], [7.93, 2.94, 3.97], [10.37, 2.66, 9.11], [6.17, 4.52, 2.1], [10.21, 4.71, 10.76], [4.3, 3.08, 4.68], [4.2, 4.36, 7.97], [7.87, 10.66, 5.4], [9.08, 5.66, 8.5], [6.19, 5.58, 4.98], [8.59, 1.11, 7.56], [8.34, 8.17, 3.38], [9.0, 7.41, 0.07], [7.16, 9.42, 1.23], [10.98, 8.42, 2.26], [4.98, 10.2, 7.67], [1.05, 6.31, 0.97], [1.57, 2.7, 2.39], [3.46, 5.85, 3.09], [6.94, 3.75, 10.2], [6.49, 6.54, 0.04], [5.78, 10.47, 3.46], [5.8, 7.39, 2.67], [1.88, 2.92, 10.81], [1.25, 3.44, 4.94], [1.03, 8.2, 4.74], [3.52, 7.68, 0.92], [1.57, 9.34, 0.33], [4.36, 1.65, 7.98], [10.07, 9.88, 10.86], [8.95, 5.6, 4.97], [0.25, 5.95, 3.6], [8.55, 5.69, 2.11], [10.16, 3.17, 2.21], [2.17, 9.63, 6.63], [4.3, 1.83, 10.71], [10.8, 10.57, 7.91], [3.69, 0.22, 5.29], [3.36, 6.3, 5.74], [9.74, 8.37, 6.24], [0.84, 0.74, 0.47], [10.0, 1.5, 5.33], [4.37, 4.59, 10.97], [6.52, 6.33, 8.02], [7.61, 9.09, 8.57], [3.59, 0.16, 2.11], [1.74, 1.61, 7.72], [0.6, 6.22, 7.05], [9.33, 0.28, 2.66], [4.8, 9.55, 10.73], [9.04, 1.74, 0.1], [7.01, 0.52, 9.92], [0.92, 0.05, 3.52], [4.0, 7.27, 8.91], [1.16, 8.14, 9.18], [5.66, 8.31, 5.77], [10.26, 3.78, 6.87], [7.23, 3.42, 6.88], [2.79, 10.58, 9.26], [3.53, 8.55, 3.55], [6.4, 1.64, 1.79]], "Sn": [[10.81, 4.67, 8.6], [7.46, 4.86, 3.64], [7.61, 7.48, 1.6], [8.03, 1.83, 5.72], [3.09, 0.15, 7.29], [5.56, 3.11, 0.7], [3.04, 8.6, 10.23], [2.69, 1.65, 1.08], [4.73, 7.01, 4.52]]}}, "density": {"method": "The volume that VASP's r²SCAN+rVV10 gave after the learned potential's quench.", "known_error": "It was 4% from the measured density (root mean square) in 45 oxide glasses and dense films.", "g_per_cm3": 6.72}, "thermal_conductivity": {"method": "Calculated by the harmonic theory of Allen and Feldman, in r²SCAN+rVV10 without spin, by our plane-wave PAW DFT code. That relaxed the cell's atoms again at its volume, to 0.003 eV/Å, and found its force constants by perturbation theory, at 500 eV and Γ. They were interpolated to 4×4×4 wavevectors, with the long-ranged forces of the Born charges. A mode's diffusivity sums its couplings to the others by the heat flux, and we gave that sum's delta function a Gaussian's standard deviation of 0.97 meV, which is four spacings of the lower half of the modes. The modes have Bose–Einstein statistics, and the structure is frozen at every temperature. Anharmonicity, the long free paths of sound waves, any electrons' heat and a film's interfaces are left out.", "known_error": "It usually reads low, and it failed its check on films. For about 55 bulk oxide glasses at room temperature, it gave a median 0.8 of the measured value, and 0.65 to 1.1 for eight in ten. About a quarter of those were measured as diffusivities, which we multiplied by our own heat capacities. For 19 oxide and nitride films the median was 0.8 too, but that range was 0.5 to 1.6, and it predicted the changes between one laboratory's films no better than assuming none. In–Zn and In–Ga–Zn oxides read 0.45 to 0.75, and no oxide of Hf or Zr could be checked. Other temperatures are nearly unchecked, and the cold values can be much lower still, as Si₃N₄'s was at 100 K.", "cautions": ["Some of these results are doubtful; see the notes after them."], "at_300_k_w_per_m_k": 0.773, "along_x_y_and_z_at_300_k_w_per_m_k": [0.802, 0.727, 0.791], "by_temperature_w_per_m_k": {"100 K": 0.434, "150 K": 0.569, "200 K": 0.663, "250 K": 0.728, "300 K": 0.773, "400 K": 0.828, "500 K": 0.857, "600 K": 0.875}, "notes_on_the_results": {"cautions": ["In this cell, the Bragg reflections are near or over our limit for a glass, so there may be some crystalline order."]}}, "dielectric_response": {"method": "Perturbation theory in r²SCAN+rVV10 by our DFT code, on a shifted 2×2×2 mesh, with the ions' part from the harmonic modes at Γ. One soft mode can dominate that part in a cell.", "known_error": "These weren't themselves checked against measurements. In 356 oxide cells both constants were a median 2% above those of a method in VASP, whose static constant erred by about 25% against measured oxides. That one was 1.6 to 1.8 times too high for five of nine films with much La or Zr, and only 0.4 to 0.6 of the four highest measured constants, those of Nb₂O₅, SrTa₂O₆, LaLuO₃ and a bismuth borate.", "electronic_dielectric_constant": 4.46, "static_dielectric_constant": 15.4, "mean_born_charges_e": {"In": 3.27, "O": -2.13, "Sn": 4.02}}, "notes_on_the_results": {"remarks": ["2 of the 6 melts showed Bragg peaks at first, and ended amorphous only when cooled again, faster."]}, "run_times": ["r²SCAN+rVV10 relaxation, perturbation theory with a field and Allen–Feldman sums in our DFT code (102 atoms): 783 s on 16 vCPUs (AMD EPYC)."]}